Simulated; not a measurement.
{"formula": "MgZr3C2", "space_group": "P6_3/mmc", "property": "surface energy and work function", "of": {"face": "(1 0 -1 1)", "terminations": ["Mg (out of MgZrC), with Zr at 0.59 Å, ZrC (out of MgZrC) at 1.36 Å, Zr at 2.15 Å, C at 2.44 Å, MgC (out of MgZrC) at 2.89 Å and Zr at 3.46 Å beneath it as cut", "Zr (out of MgZrC), with C at 1.11 Å, Mg (out of MgZrC) at 1.54 Å, Zr at 2.13 Å, Zr at 2.26 Å, ZrC (out of MgZrC) at 2.90 Å and C at 3.41 Å beneath it as cut"]}, "method": {"name": "r²SCAN on a slab", "program": "dft", "known_error": "In our r²SCAN tests, work functions were 0.2 eV too low on average and up to 0.7 (37 faces of 16 crystals), and five elements' mean surface energies within 21% of measurement; compounds' are untested."}, "notes": ["The surface stress is rough: in our test on one face of a metal, it went from 0.8 to 1.9 N/m with the mesh and the thickness.", "The cut isn't flat, but goes round some atoms.", "The cut breaks 27.8 Zr–Zr (3.22 to 3.34 Å), 11.1 Zr–C (2.25 to 2.40 Å), 7.0 Mg–Zr (3.36 Å) and 5.6 Mg–Mg (3.34 Å) bonds per nm², for the two new faces together.", "The slab's two sides differ, so its energy and stress are their means, and any pair of numbers is in the order of the terminations.", "The slab is bare and stoichiometric. A learned potential (PET-OMat) chose its cut and starting positions, from which r²SCAN relaxed it, with its middle held. A reconstruction may have been missed, and no other thickness was tried."], "structure": {"cell": {"a": 3.344, "c": 21.312}, "sites": [["Mg", "2b", 0, 0, 0.25], ["Zr", "2a", 0, 0, 0], ["Zr", "4f", "1/3", "2/3", 0.121], ["C", "4f", "1/3", "2/3", 0.5667]], "relaxed_in": "r²SCAN", "starting_structure": "a calculated one, made by putting other elements into a structure from the Materials Project or the Crystallography Open Database and relaxing it with the learned potential PET-OMat", "slab": {"atoms": 48, "thickness_A": 11.5, "surface_cell": {"a": 3.34, "b": 21.57, "gamma": 85.6}}}, "values": {"mean_surface_energy_J_per_m2": 1.86, "work_function_eV": [3.36, 3.16], "mean_tensile_surface_stress_averaged_over_directions_N_per_m": 1.5, "outer_atoms_move_out_from_slab_middle_A": [{"Mg": -0.71}, {"Zr": -0.26}]}, "ground_state": {"method": "r²SCAN", "program": "dft", "energy_above_hull_meV_per_atom": 21, "magnetic_order": "none"}, "run_times": {"this_property": ["The learned potential PET-OMat, first guess at the structure, which DFT may not use (12 atoms): 10 s on 4 vCPUs (Intel Xeon).", "The learned potential PET-OMat, screening and relaxations of candidate slabs, 4 runs: from 70 s (at most 112 atoms, 1 face) to 2.7 min (at most 112 atoms, 12 faces) on 16 vCPUs (AMD EPYC), summing to 7.3 min.", "r²SCAN relaxation in a fixed cell, 3 runs (cell with vacuum): from 31 s (12 atoms, 121 k-points, 4 steps) to 1.9 min (48 atoms, 22 k-points, 7 steps) on 16 vCPUs, summing to 3.8 min.", "r²SCAN single point (12 atoms, 289 k-points, cell with vacuum): 35 s on 4 vCPUs (Intel Xeon).", "r²SCAN single point, 5 runs: from 13 s (12 atoms, 1,156 k-points) to 3.9 min (48 atoms, 51 k-points, cell with vacuum) on 16 vCPUs, summing to 6.3 min.", "Together these used 4.7 vCPU-hours.", "These runs were for 3 cuts of its faces together."]}}